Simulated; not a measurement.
{"material": "amorphous Hf₅₅Si₃₅Al₁₀ oxynitride with 38% N", "family": "amorphous high-κ oxides", "design": {"base": "Hf", "second": "Al", "second_percent": 10, "third": "Si", "third_percent": 35, "fourth": null, "fourth_percent": 0, "nitrogen": 38}, "nominal_atomic_percent": {"Al": 3.79, "Hf": 20.84, "N": 23.6, "O": 38.5, "Si": 13.26}, "method": "One cell of this glass, which learned potentials quenched from the melt and DFT then relaxed. One cell's values scatter about the glass's. Springs kept the hot anions from pairing. So fast a quench leaves more disorder than a real glass has, and the composition may really crystallise or unmix. VASP then calculated the cells in r²SCAN+rVV10 at one k-point, without spin. A cell counts as relaxed if no force is over 0.15 eV/Å. A learned potential proposes how the ions follow a strain or a field, and directions in which it slides are pinned. That can leave one cell's modulus a fifth too high. The moduli are Voigt's averages, an upper bound. Neighbours are counted within 1.32 times the cation's usual distance to its three nearest anions, and their means are over the cations. The mean bond length averages each kind of bond's median. The formation energy is from the elements' crystals and molecules, whose runs had their own cutoff and k-meshes, with no correction. The electrons' responses are plain r²SCAN's. The spectrum is of independent electrons on a finer mesh, with the empty bands raised by HSE06's shift. Tauc's line is fitted where α is 30,000 to 200,000 per cm, and no gap is given where it ends well below the cells' lowest transitions. The index is at 633 nm, from ε∞ in a finite field, with that spectrum's dispersion.", "check_against_measurements": {"summary": "Against measurements on dense films and bulk glasses of oxides and oxynitrides, this method's mean error, and its root-mean-square error in a change, were: density 1% low and 5% (45 cases); Young's modulus 18% low and 21% (29 cases); index 1% high and 3% (34 cases); dielectric constant κ 3% low and 37% (76 cases); Tauc gap 13% low and 23% (31 cases, and 1 with no value). Over amorphous materials of all sorts, they were 1% high and 2% for 50 bond lengths, and 1% high and 13% for 53 coordination numbers. No formation energy or thermal conductivity was compared.", "properties": {"density": {"bar": "met", "least_change_taken_as_resolved": "12%"}, "Young's modulus": {"bar": "missed, with an error in a change of 21% (23% among films), against a bar of 11% and 64% for predicting no change", "least_change_taken_as_resolved": "26%"}, "refractive index": {"bar": "missed, with an error in a change of 4.1% among films, against a bar of 3.5% and 19% for predicting no change", "least_change_taken_as_resolved": "7%"}, "dielectric constant κ": {"bar": "missed, with an error in a change of 37% (45% among films), against a bar of 15% and 90% for predicting no change", "least_change_taken_as_resolved": "57%"}, "Tauc gap": {"bar": "missed, with an error in a change of 23%, against a bar of 9% and 39% for predicting no change", "least_change_taken_as_resolved": "26%"}, "mean bond length": {"bar": "missed, with an error in a change of 2.7% among films, against a bar of 2% and 22% for predicting no change", "least_change_taken_as_resolved": "4%"}, "mean coordination number": {"bar": "missed, with an error in a change of 13% (15% among films), against a bar of 10% and 69% for predicting no change", "least_change_taken_as_resolved": "17%"}}}, "atoms_in_the_cell": {"Al": 4, "Hf": 21, "N": 24, "O": 40, "Si": 14}, "density_g_per_cm3": 6.727, "youngs_modulus_gpa": 129.944, "mean_coordination": 5.077, "mean_bond_length_angstrom": 1.974, "formation_energy_ev_per_atom": -2.572, "bulk_modulus_gpa": 92.146, "shear_modulus_gpa": 51.363, "failures": [], "structure_from_the_learned_potential": {"cubic_cell_side_angstrom": 10.982, "positions_angstrom": {"Al": [[0.446, 6.812, 10.965], [10.004, 6.436, 5.669], [4.008, 3.679, 0.541], [6.815, 6.752, 4.306]], "Hf": [[3.922, 1.808, 4.802], [9.598, 2.543, 6.958], [6.34, 4.243, 5.857], [3.075, 9.169, 1.786], [8.905, 5.81, 9.1], [6.593, 8.647, 7.646], [6.169, 2.993, 9.061], [0.639, 4.67, 7.876], [1.643, 6.598, 3.099], [5.735, 5.971, 9.474], [3.411, 0.625, 10.526], [8.614, 9.064, 5.092], [4.518, 8.11, 4.988], [6.29, 9.635, 10.775], [4.755, 0.11, 7.542], [8.42, 3.196, 0.183], [3.493, 8.279, 8.503], [6.029, 10.54, 3.508], [1.105, 10.956, 7.799], [8.392, 0.205, 8.537], [3.424, 5.223, 6.366]], "N": [[4.486, 1.837, 8.689], [6.637, 8.701, 4.777], [1.232, 8.487, 2.651], [10.38, 9.409, 0.886], [4.625, 8.941, 6.897], [9.707, 7.19, 10.416], [4.542, 3.562, 5.58], [7.556, 4.671, 10.208], [6.301, 4.527, 7.797], [6.331, 10.443, 8.702], [2.553, 3.879, 7.665], [0.935, 5.718, 1.401], [4.374, 9.952, 0.403], [7.812, 2.665, 4.599], [6.991, 2.906, 1.762], [5.513, 0.54, 5.603], [7.965, 0.134, 4.499], [0.054, 3.747, 6.093], [7.556, 1.782, 7.127], [4.641, 1.937, 0.515], [10.219, 0.894, 7.808], [10.529, 3.367, 0.629], [5.113, 1.392, 3.212], [2.619, 7.446, 5.078]], "O": [[0.477, 3.385, 3.33], [7.387, 6.97, 8.469], [3.384, 7.165, 1.987], [4.036, 6.358, 8.171], [0.688, 5.285, 9.907], [8.516, 9.765, 9.97], [7.778, 1.789, 9.897], [0.888, 10.586, 5.808], [2.934, 1.192, 6.752], [9.48, 1.775, 2.515], [9.492, 8.869, 3.345], [4.839, 4.249, 10.066], [7.59, 8.488, 0.828], [1.841, 10.622, 0.623], [9.808, 3.775, 8.566], [3.27, 10.322, 8.837], [2.047, 1.409, 4.213], [0.356, 10.065, 9.398], [5.578, 7.0, 3.055], [9.027, 4.256, 2.627], [10.819, 8.013, 5.749], [10.977, 5.758, 4.337], [5.459, 6.254, 5.604], [4.197, 9.532, 3.476], [0.19, 10.839, 3.201], [8.404, 6.882, 5.148], [5.434, 6.575, 0.396], [5.406, 8.179, 9.419], [2.291, 3.516, 0.258], [4.35, 4.729, 1.919], [1.52, 6.265, 6.983], [9.933, 6.006, 7.356], [10.292, 1.443, 4.963], [8.335, 9.584, 7.076], [1.772, 8.77, 7.446], [1.904, 1.53, 9.034], [6.93, 4.979, 3.893], [6.586, 0.119, 1.527], [1.629, 8.178, 10.672], [2.27, 4.763, 4.628]], "Si": [[0.765, 9.615, 10.85], [2.978, 2.317, 8.034], [7.571, 3.694, 3.139], [7.062, 1.248, 5.603], [0.715, 4.279, 4.675], [10.275, 3.231, 2.278], [9.044, 8.624, 0.078], [10.795, 9.381, 2.557], [0.929, 4.361, 0.358], [4.79, 6.271, 1.819], [8.97, 1.421, 4.007], [1.388, 7.758, 6.22], [5.807, 1.652, 1.688], [0.73, 0.566, 4.55]]}}, "structure_relaxed_by_dft": {"cubic_cell_side_angstrom": 10.886, "positions_angstrom": {"Al": [[0.504, 6.788, 10.842], [9.974, 6.083, 5.679], [4.008, 3.707, 0.626], [6.725, 6.527, 4.484]], "Hf": [[3.915, 1.675, 4.667], [9.44, 2.586, 6.723], [6.315, 3.8, 5.967], [3.062, 9.273, 1.784], [8.782, 5.801, 9.063], [6.544, 8.582, 7.446], [5.979, 2.951, 9.18], [0.596, 4.684, 7.825], [1.702, 6.672, 3.067], [5.594, 5.969, 9.361], [3.332, 0.793, 10.393], [8.706, 8.759, 5.137], [4.483, 8.065, 4.997], [6.224, 9.571, 10.627], [4.684, 0.1, 7.418], [8.377, 3.171, 0.18], [3.38, 8.26, 8.552], [6.095, 10.37, 3.428], [1.056, 10.83, 7.734], [8.367, 0.202, 8.472], [3.442, 5.188, 6.287]], "N": [[4.338, 1.825, 8.607], [6.63, 8.498, 5.063], [1.23, 8.591, 2.656], [10.212, 9.404, 0.899], [4.48, 8.911, 6.885], [9.623, 7.115, 10.417], [4.457, 3.395, 5.51], [7.424, 4.593, 10.113], [6.031, 4.443, 7.776], [6.283, 10.41, 8.549], [2.42, 3.819, 7.486], [1.118, 5.728, 1.343], [4.307, 10.027, 0.365], [7.938, 2.438, 4.518], [7.014, 2.908, 1.79], [5.539, 0.452, 5.48], [8.058, 10.841, 4.465], [10.632, 4.161, 5.866], [7.41, 1.883, 6.999], [4.808, 2.031, 0.383], [10.111, 0.965, 7.591], [10.463, 3.443, 0.587], [5.147, 1.297, 3.106], [2.557, 7.476, 5.021]], "O": [[0.606, 3.362, 3.239], [7.272, 6.908, 8.361], [3.461, 7.29, 2.012], [3.883, 6.347, 8.14], [0.783, 5.258, 9.803], [8.36, 9.641, 9.88], [7.697, 1.746, 9.837], [0.867, 10.354, 5.752], [2.839, 1.146, 6.608], [9.51, 1.752, 2.381], [9.311, 8.506, 3.256], [4.653, 4.321, 10.011], [7.46, 8.428, 0.869], [1.765, 10.669, 0.61], [9.66, 3.775, 8.386], [3.135, 10.305, 8.773], [2.106, 1.033, 3.924], [0.167, 10.089, 9.342], [5.685, 6.92, 3.091], [9.037, 4.235, 2.724], [10.649, 7.846, 5.703], [0.061, 5.874, 4.083], [5.251, 6.168, 5.599], [4.277, 9.462, 3.438], [10.603, 10.684, 3.382], [8.36, 6.622, 5.215], [5.419, 6.593, 0.401], [5.321, 8.154, 9.324], [2.309, 3.352, 0.328], [4.295, 4.788, 1.974], [1.515, 6.198, 6.874], [9.918, 6.149, 7.476], [10.399, 1.552, 4.91], [8.345, 9.506, 7.045], [1.642, 8.663, 7.475], [1.776, 1.557, 8.91], [6.861, 4.737, 4.101], [6.644, 0.112, 1.459], [1.599, 8.227, 10.539], [2.284, 4.771, 4.568]], "Si": [[0.686, 9.647, 10.773], [2.866, 2.288, 7.883], [7.609, 3.583, 3.218], [7.127, 1.108, 5.483], [0.706, 4.39, 4.502], [10.251, 3.229, 2.236], [8.914, 8.539, 0.125], [10.564, 9.216, 2.551], [1.018, 4.342, 0.36], [4.823, 6.313, 1.849], [9.147, 1.154, 3.863], [1.331, 7.708, 6.175], [5.876, 1.638, 1.625], [0.746, 0.452, 4.518]]}}, "run_times": ["melt and quench on the learned potential PET-MAD-S 1.6 (with VASP's single points, to correct its pressure), 6 runs (98 to 103 atoms): 3,064 to 5,753 s each on 4 vCPUs (AMD EPYC, Intel Xeon).", "r²SCAN+rVV10 relaxation in VASP, 6 runs (98 to 103 atoms): 313 to 965 s each on 16 vCPUs (AMD EPYC).", "r²SCAN response to a field in VASP, 4 runs (98 to 103 atoms): 638 to 1,876 s each on 16 vCPUs (AMD EPYC, Intel Xeon).", "r²SCAN+rVV10 force constants in VASP, 4 runs (98 to 103 atoms): 521 to 829 s each on 16 vCPUs (AMD EPYC, Intel Xeon).", "r²SCAN+rVV10 elastic constants in VASP, 6 runs (98 to 103 atoms): 832 to 1,169 s each on 16 vCPUs (AMD EPYC, Intel Xeon).", "HSE06 levels in VASP, 4 runs (98 to 103 atoms): 150 to 183 s each on 16 vCPUs (AMD EPYC, Intel Xeon).", "r²SCAN optical spectrum in VASP, 4 runs (98 to 103 atoms): 505 to 905 s each on 16 vCPUs (AMD EPYC, Intel Xeon)."]}